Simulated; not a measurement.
{"formula": "CaSc2TiO6", "space_group": "R3", "property": "infrared spectrum", "method": {"name": "r²SCAN, from the harmonic vibrations at Γ and the Born charges", "program": "dft", "known_error": "In our tests of r²SCAN on 200 measured infrared and Raman lines of 41 crystals, half of the frequencies were within 1.6% and nine in ten within 7%, soft ones worst, but no intensity was compared with a measurement."}, "notes": ["By symmetry, the optical modes are 9A + 9E, seen in both Raman and infrared spectra.", "Only a few kinds of bond are examined in naming a mode's motion, so it may also stretch others.", "The lines are at their harmonic, transverse frequencies. Stability away from Γ wasn't calculated. Intensities are areas, averaged over directions and for a mole of the formula as it's written. A relative one has the largest as 100. Brackets give the direction of the field that is absorbed. Only the main shares of the kinetic energy are given.", "The remaining notes are on the crystal's structure and ground state.", "In a wide-gap oxide of Ti, V, Nb, Ta, Mo or W, the gap in r²SCAN is typically 0 to 15% below the measured edge of absorption, by our tests."], "values": {"infrared_active_lines": 18, "strongest_line_cm-1": 416, "its_intensity_km_per_mol": 3332, "total_intensity_km_per_mol": 12195, "highest_polar_longitudinal_frequency_cm-1": 736, "lines": [{"frequency_cm-1": 166, "symmetry": "A (∥ c)", "relative_intensity": 0, "raman_active": true, "kinetic_energy": "Ca 50%, Sc 23%"}, {"frequency_cm-1": 233, "symmetry": "A (∥ c)", "relative_intensity": 31, "raman_active": true, "kinetic_energy": "Sc 37%, Ca 21%, Ti 21%"}, {"frequency_cm-1": 235, "symmetry": "E (⊥ c)", "relative_intensity": 21, "raman_active": true, "kinetic_energy": "O 40%, Ca 29%, Sc 20%"}, {"frequency_cm-1": 255, "symmetry": "E (⊥ c)", "relative_intensity": 3, "raman_active": true, "kinetic_energy": "O 40%, Sc 24%, Ti 22%"}, {"frequency_cm-1": 286, "symmetry": "A (∥ c)", "relative_intensity": 34, "raman_active": true, "kinetic_energy": "Sc 60%, O 32%"}, {"frequency_cm-1": 289, "symmetry": "E (⊥ c)", "relative_intensity": 35, "raman_active": true, "kinetic_energy": "Sc 54%, O 31%"}, {"frequency_cm-1": 308, "symmetry": "E (⊥ c)", "relative_intensity": 44, "raman_active": true, "kinetic_energy": "O 61%, Ca 21%, Sc 17%"}, {"frequency_cm-1": 344, "symmetry": "A (∥ c)", "relative_intensity": 0, "raman_active": true, "kinetic_energy": "O 98%"}, {"frequency_cm-1": 350, "symmetry": "E (⊥ c)", "relative_intensity": 33, "raman_active": true, "kinetic_energy": "O 56%, Sc 25%, Ti 18%"}, {"frequency_cm-1": 392, "symmetry": "A (∥ c)", "relative_intensity": 8, "raman_active": true, "kinetic_energy": "O 69%"}, {"frequency_cm-1": 416, "symmetry": "E (⊥ c)", "relative_intensity": 100, "raman_active": true, "kinetic_energy": "O 81%", "motion": "stretches Sc–O"}, {"frequency_cm-1": 435, "symmetry": "A (∥ c)", "relative_intensity": 11, "raman_active": true, "kinetic_energy": "O 65%, Ti 18%, Sc 16%", "motion": "stretches Sc–O"}, {"frequency_cm-1": 447, "symmetry": "E (⊥ c)", "relative_intensity": 7, "raman_active": true, "kinetic_energy": "O 66%, Sc 19%"}, {"frequency_cm-1": 461, "symmetry": "A (∥ c)", "relative_intensity": 18, "raman_active": true, "kinetic_energy": "O 70%, Sc 17%", "motion": "stretches Ti–O"}, {"frequency_cm-1": 482, "symmetry": "E (⊥ c)", "relative_intensity": 11, "raman_active": true, "kinetic_energy": "O 95%", "motion": "stretches Sc–O and Ti–O"}, {"frequency_cm-1": 554, "symmetry": "E (⊥ c)", "relative_intensity": 4, "raman_active": true, "kinetic_energy": "O 96%", "motion": "stretches Sc–O"}, {"frequency_cm-1": 645, "symmetry": "A (∥ c)", "relative_intensity": 3, "raman_active": true, "kinetic_energy": "O 99%", "motion": "stretches Ti–O"}, {"frequency_cm-1": 681, "symmetry": "A (∥ c)", "relative_intensity": 1, "raman_active": true, "kinetic_energy": "O 99%", "motion": "stretches Sc–O"}]}, "structure": {"cell": {"a": 5.356, "c": 14.302}, "sites": [["Ca", "3a", 0, 0, 0], ["Sc", "3a", 0, 0, 0.2195], ["Sc", "3a", 0, 0, 0.7236], ["Ti", "3a", 0, 0, 0.5177], ["O", "9b", 0.0182, 0.3345, 0.1246], ["O", "9b", 0.0786, 0.7088, 0.2828]], "relaxed_in": "r²SCAN", "starting_structure": "a calculated one from the Alexandria database"}, "ground_state": {"method": "r²SCAN", "program": "dft", "energy_above_hull_meV_per_atom": 74, "magnetic_order": "none"}, "notes_on_the_results": {"notes": ["The Born charges, as means over directions and each element's atoms, are 2.59 for Ca, 3.97 for Sc, 4.95 for Ti and −2.58 for O. A line's dipole needn't follow from the mean Born charges, since their principal values run from 2.73 to 4.75 for Sc and from −3.89 to −1.45 for O."]}, "run_times": {"this_property": ["r²SCAN DFPT Γ-point phonons, permittivity and Born charges with their ground state (10 atoms, 98 k-points, further k-points of its own for the field's response): 20 s on 16 vCPUs (AMD EPYC)."]}}